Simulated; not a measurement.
{"formula": "CaMg2Bi2", "space_group": "P-3m1", "property": "Seebeck coefficient against doping and temperature", "of": {"carriers": "electrons"}, "method": {"name": "Boltzmann equation at a constant relaxation time, on r²SCAN's bands with spin–orbit coupling and without rVV10", "program": "The DFT code and BoltzTraP2 26.3.1", "known_error": "In our tests on 18 doped crystals with gaps under 1 eV in r²SCAN, it missed 76 measured coefficients by 24 μV/K in the median, and nine in ten by under 100."}, "notes": ["BoltzTraP2 interpolated the bands from 456 k-points that symmetry leaves distinct, and misses further points near the edges by about 1 meV.", "Each mass is that of one parabolic band with as many electrons and the same conductivity or Seebeck coefficient. Those are of the electrons alone, and count the undoped crystal's own among them.", "The values without an axis are for grains of all orientations side by side.", "While one sign of carrier conducts, the coefficient depends on how the relaxation time changes with energy, and not on its length. The second set of values has scattering in proportion to the density of states, which in doped crystals missed measurements by more, nearly always falling short, and sometimes had the wrong sign.", "The highest power factor is sought among the dopings of 10¹⁷ to 10²¹ per cm³ that give the coefficient the carriers' own sign, and leave the Fermi level within 0.5 eV of the gap.", "Doping only moves the Fermi level in the static crystal's bands, which is crude at 10²¹ per cm³. Phonon drag and polarons are left out, and whether the crystal can be so doped or so heated isn't calculated.", "The remaining notes are on the crystal's structure and ground state.", "The ground state's two gaps alone don't show whether spin–orbit coupling has inverted the bands.", "Without spin–orbit coupling, the gap in r²SCAN+rVV10 of a compound of Pb, Bi or Po can be far wider than the real one, as it is in PbTe and Bi₂Te₃.", "With spin–orbit coupling a gap in r²SCAN+rVV10 is usually too narrow, unless the bands are inverted, so it needn't be nearer the real one than the gap without."], "caution": "Some of these results are doubtful; see the notes after them.", "structure": {"cell": {"a": 4.735, "c": 7.652}, "sites": [["Ca", "1a", 0, 0, 0], ["Mg", "2d", "1/3", "2/3", 0.3715], ["Bi", "2d", "1/3", "2/3", 0.7591]], "relaxed_in": "r²SCAN+rVV10", "starting_structure": "a measured one from the Crystallography Open Database"}, "values": {"net_doping_per_cm3": [1e+18, 1e+19, 1e+20, 1e+21], "seebeck_coefficient_microvolt_per_K": {"300 K": [-511, -316, -143, -40], "600 K": [-525, -416, -228, -76], "900 K": [-136, -398, -277, -106]}, "seebeck_coefficient_with_scattering_by_density_of_states_microvolt_per_K": {"300 K": [-448, -255, -91, -28], "600 K": [-148, -346, -170, -50], "900 K": [203, -130, -218, -70]}, "seebeck_coefficient_by_axis_microvolt_per_K": {"a": {"300 K": [-512, -317, -144, -38], "600 K": [-561, -415, -226, -74], "900 K": [-247, -421, -275, -105]}, "c": {"300 K": [-497, -302, -132, -60], "600 K": [-220, -417, -241, -94], "900 K": [222, -202, -294, -117]}}, "conductivity_over_relaxation_time_1e18_per_ohm_m_s": {"300 K": [0.086, 0.86, 8.3, 73], "600 K": [0.092, 0.8, 7.9, 71], "900 K": [0.44, 0.88, 7.5, 68]}, "conductivity_over_relaxation_time_by_axis_1e18_per_ohm_m_s": {"a": {"300 K": [0.12, 1.2, 12, 98], "600 K": [0.12, 1.1, 11, 96], "900 K": [0.51, 1.2, 10, 92]}, "c": {"300 K": [0.021, 0.21, 1.9, 22], "600 K": [0.029, 0.19, 1.8, 21], "900 K": [0.31, 0.28, 1.9, 21]}}, "undoped_seebeck_coefficient_microvolt_per_K": {"300 K": 80, "600 K": -44, "900 K": -62}, "undoped_seebeck_coefficient_with_scattering_by_density_of_states_microvolt_per_K": {"300 K": 734, "600 K": 345, "900 K": 226}, "undoped_seebeck_coefficient_by_axis_microvolt_per_K": {"a": {"300 K": -379, "600 K": -231, "900 K": -180}, "c": {"300 K": 759, "600 K": 384, "900 K": 259}}, "undoped_conductivity_over_relaxation_time_1e18_per_ohm_m_s": {"300 K": 0.00012, "600 K": 0.045, "900 K": 0.44}, "undoped_conductivity_over_relaxation_time_by_axis_1e18_per_ohm_m_s": {"a": {"300 K": 0.0001, "600 K": 0.047, "900 K": 0.48}, "c": {"300 K": 0.00014, "600 K": 0.041, "900 K": 0.35}}, "undoped_carriers_of_each_sign_per_cm3": {"300 K": 560000000000000.0, "600 K": 2.6e+17, "900 K": 2.8e+18}, "fermi_level_above_the_conduction_band_bottom_eV": {"300 K": [-0.09, -0.02, 0.06, 0.26], "600 K": [-0.23, -0.11, 0.02, 0.26], "900 K": [-0.31, -0.22, -0.04, 0.24]}, "conductivity_mass_in_electron_masses": {"300 K": [0.33, 0.33, 0.34, 0.39], "600 K": [0.35, 0.35, 0.36, 0.4], "900 K": [0.37, 0.37, 0.37, 0.41]}, "seebeck_mass_in_electron_masses": {"300 K": [1.1, 1.2, 1.2, 1.4], "600 K": [1.3, 1.3, 1.3, 1.3], "900 K": [1.3, 1.3, 1.3, 1.3]}, "highest_power_factor_over_relaxation_time_1e10_W_per_m_K2_s": {"300 K": 18, "600 K": 51, "900 K": 85}, "doping_at_that_power_factor_per_cm3": {"300 K": 2e+20, "600 K": 4e+20, "900 K": 5e+20}, "seebeck_coefficient_at_that_power_factor_microvolt_per_K": {"300 K": -100, "600 K": -135, "900 K": -150}, "gap_of_these_bands_eV": 0.5}, "ground_state": {"method": "r²SCAN+rVV10", "program": "dft", "energy_above_hull_meV_per_atom": 0, "magnetic_order": "none"}, "notes_on_the_results": {"notes": ["The undoped crystal's own electrons and holes change the coefficient by 10 μV/K or more up to 10¹⁸ per cm³ at 600 K and up to 10¹⁹ at 900 K, and the second set's often at heavier doping and lower temperature too. Those values hang on the gap, and on giving electrons and holes the same relaxation time. r²SCAN usually makes a gap too narrow. HSE06 gives these bands a gap of 0.51 eV.", "The bands have a gap of 0.50 eV, against a gap of 1.08 eV without spin–orbit coupling.", "Within 0.3 eV of their bottom, the conduction bands have minima at M (3 valleys) and at Γ (one valley, 0.14 eV higher). Valleys with a barrier of under 15 meV between them count as one.", "The undoped values hang on the gap, and the coefficient above all on the assumption that electrons and holes have the same relaxation time. At 600 and 900 K the two sets disagree even in its sign, so the bands alone don't settle it. At 300 K they hold only for a perfect crystal, since a real one's defects can outnumber so few carriers. At 300 K the coefficient can be tens of μV/K off, since the sums count no state over 18 kT from the Fermi level."]}, "run_times": {"this_property": ["r²SCAN single point, 2 runs (5 atoms): 6 s (75 k-points) and 9 s (288 k-points) on 4 vCPUs (Intel Xeon).", "r²SCAN single point with band energies, 2 runs (5 atoms, 75 k-points): 6 s (bands at 25 k-points) and 10 s (bands at 68 k-points) on 4 vCPUs (Intel Xeon).", "r²SCAN+SOC single point with band energies (5 atoms, 75 k-points, bands at 38 k-points): 15 s on 4 vCPUs (AMD EPYC).", "r²SCAN+SOC single point with band energies, 3 runs (5 atoms, 75 k-points): from 13 s (bands at 129 k-points) to 19 s (bands at 133 k-points) on 16 vCPUs (AMD EPYC), summing to 48 s.", "BoltzTraP2, band interpolation and Boltzmann transport (5 atoms, 5 bands, 456 irreducible k-points): 19 s on 4 vCPUs (Intel Xeon).", "BoltzTraP2, band interpolation and search for valleys (5 atoms, 5 bands, 456 irreducible k-points): 16 s on 4 vCPUs (Intel Xeon).", "Together these used 18 vCPU-minutes."]}}